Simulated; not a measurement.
{"formula": "KLiPu2O4", "space_group": "Cmcm", "property": "relaxed structure and formation energy", "method": {"name": "r²SCAN", "program": "dft", "known_error": "On compounds of Pa to Cm in our tests, with or without rVV10, it missed over 50 measured formation enthalpies by 0.07 to 0.08 eV per atom and 147 volumes by 2.2% on average."}, "notes": ["A learned potential took the relaxation's first steps, and DFT finished it. No distortion of lower symmetry was looked for, except any that an order of spins or orbitals brings, so the crystal may be unstable against one.", "The values with spin–orbit coupling rest on a further run, with no atom moved and the spins started along c. All the others leave it out. With Pa to Cm we haven't tested the coupling's effect on the formation energy against measurement, and it can differ much between functionals and between programs.", "The hull is built from a list of measured and predicted phases of these elements, in the same method. Most of those were relaxed by a learned potential and then loosely by DFT, which in a few left the potential's cell as it was.", "In our tests the cohesive energies of Th to Cm missed by up to 1 eV per atom.", "The density takes Pu's mass number as 244.", "A label such as O1 counts that element's sites, in the structure's order.", "The formation energy is relative to bcc K, bcc Li, distorted δ-Pu (not its usual form, antiferromagnetic in r²SCAN, unlike the real metal) and O₂ molecules.", "Our list of phases has no other structure of this formula, so none was compared.", "A partly filled 5f shell has several states in r²SCAN, and a calculation can end in one that is up to 0.1 eV per atom above the lowest, with another gap and another ranking of the magnetic orders.", "The moments on plutonium are the spins alone, without the orbital moment, which opposes the spin and is usually as large or larger. The real moments on plutonium, and their order, may be quite different, or they may vanish. With five 5f electrons plutonium's real moment is about 1 μB at most, and with six it is zero, so a larger spin here doesn't mean a larger real moment.", "Plutonium has no stable isotope, so this crystal is radioactive.", "Its two gaps alone don't show whether spin–orbit coupling has inverted the bands.", "With spin–orbit coupling a gap in r²SCAN is usually too narrow, unless the bands are inverted, so it needn't be nearer the real one than the gap without.", "r²SCAN can choose the wrong magnetic order, or give one to a crystal that really has none."], "values": {"formation_energy_eV_per_atom": -2.793, "energy_above_hull_meV_per_atom": 13, "cohesive_energy_eV_per_atom": 5.33, "band_gap_eV": 0.78, "gap_is_direct": true, "least_direct_gap_eV": 0.78, "density_g_per_cm3": 7.99, "volume_Å3_per_atom": 15.55, "magnetic_order": "antiferromagnetic", "kind_of_order_is_decided_in_this_method": true, "net_moment_μB_per_formula_unit": 0.0, "formation_energy_with_spin_orbit_eV_per_atom": -2.774, "band_gap_with_spin_orbit_eV": 0.51, "dimensions_of_bonding": 3, "is_polar": false, "nearest_neighbours_Å": {"Li–O": 1.91, "Pu–O": 2.32, "K–O": 2.92}, "neighbours": {"K": "8 O (2 at 2.92, 4 at 3.06 and 2 at 3.17 Å) [1 more O at 3.64 Å]", "Li": "4 O (2 at 1.91 and 2 at 2.04 Å) [LiO₄ tetrahedron, angles 102 to 128°]", "Pu": "6 O at 2.32 to 2.44 Å [PuO₆ octahedron, angles 80 to 100°]", "O1": "4 Pu at 2.44 Å and 2 K at 3.17 Å", "O2": "2 Li at 2.04 Å (122° apart), 2 Pu at 2.32 Å and 2 K at 2.92 Å", "O3": "1 Li at 1.91 Å, 3 Pu (2 at 2.34 and 1 at 2.38 Å) and 2 K at 3.06 Å"}, "shortest_distances_of_other_pairs_Å": {"Li–Pu": 2.95, "K–Li": 3.19, "Pu–Pu": 3.35, "K–K": 3.56, "Li–Li": 3.56, "K–Pu": 3.94}, "lowest_mixture_of_other_formulas": [{"formula": "Pu7O12", "space_group": "R-3", "share_of_atoms": 0.594, "formation_energy_eV_per_atom": -3.528, "structure_is_by_analogy": true}, {"formula": "Li2O", "space_group": "Fm-3m", "share_of_atoms": 0.188, "formation_energy_eV_per_atom": -1.982, "structure_is_from": "the Materials Project"}, {"formula": "KPuO2", "space_group": "R-3m", "share_of_atoms": 0.125, "formation_energy_eV_per_atom": -2.72, "structure_is_from": "Alexandria"}, {"formula": "K", "share_of_atoms": 0.094}], "energy_above_that_mixture_meV_per_atom": 13}, "structure": {"cell": {"a": 3.561, "b": 11.895, "c": 11.747}, "sites": [["K", "4c", 0, 0.1007, 0.25], ["Li", "4c", 0, 0.8231, 0.25], ["Pu", "8f", 0, 0.3706, 0.056], ["O", "4a", 0, 0, 0], ["O", "4c", 0, 0.4067, 0.25], ["O", "8f", 0, 0.2476, 0.604]], "relaxed_in": "r²SCAN", "before_relaxation": {"source": "a calculated one from the Alexandria database", "space_group": "Cmcm", "cell": {"a": 3.555, "b": 11.804, "c": 11.713}, "sites": [["K", "4c", 0, 0.0957, 0.25], ["Li", "4c", 0, 0.821, 0.25], ["Pu", "8f", 0, 0.3682, 0.0558], ["O", "4a", 0, 0, 0], ["O", "4c", 0, 0.4022, 0.25], ["O", "8f", 0, 0.2511, 0.6023]]}}, "notes_on_the_results": {"notes": ["Through its 4 O, Li shares edges with 4 Pu, and corners with 2 Li (Li–O–Li 122°) and 2 Pu. Through its 6 O, Pu shares edges with 2 Li and 5 Pu, and corners with 1 Li and 3 Pu (Pu–O–Pu 159 to 180°). That count leaves out K.", "The band gap is direct, at the zone-boundary point k = (0, 1, 0). The valence bands are as high at the zone-boundary point k = (0, 1, 0.5), to within 0.01 eV. r²SCAN puts the filled 5f levels of plutonium too high and the empty ones too low, so the real gap may be much wider than r²SCAN's, as it was by 1.5 to 2 eV in our tests of three dioxides. Here k is in the reciprocal axes of the conventional cell."]}, "run_times": {"relaxation_and_ground_state": ["The learned potential PET-OMat, first guess at the structure, which DFT may not use (16 atoms): 15 s on 4 vCPUs (Intel Xeon).", "r²SCAN single point, 4 runs (16 atoms, spin-polarised): from 72 s (48 k-points) to 2.1 min (108 k-points, light settings) on 4 vCPUs (Intel Xeon), summing to 7.1 min.", "r²SCAN single point, 15 runs (spin-polarised): from 24 s (16 atoms, 162 k-points, light settings) to 7.6 min (32 atoms, 90 k-points, light settings) on 16 vCPUs, summing to 23 min.", "r²SCAN relaxation, 3 runs (spin-polarised): from 96 s (16 atoms, 192 k-points, 7 steps) to 6.2 min (32 atoms, 40 k-points, 7 steps) on 16 vCPUs, summing to 12 min.", "r²SCAN single point with band energies, 4 runs (16 atoms, spin-polarised): from 56 s (80 k-points, bands at 10 k-points) to 2.1 min (192 k-points, bands at 15 k-points) on 16 vCPUs, summing to 5.7 min.", "r²SCAN+SOC single point with band energies, 2 runs (16 atoms, 80 k-points): 6.1 min (bands at 10 k-points) and 16 min (with a search for the band edges over many further k-points) on 16 vCPUs (Intel Xeon).", "Together these used 17 vCPU-hours."]}}